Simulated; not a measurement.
{"formula": "CsAg(NO3)2", "space_group": "C2/m", "property": "Seebeck coefficient against doping and temperature", "of": {"carriers": "electrons"}, "method": {"name": "Boltzmann equation at a constant relaxation time, on r²SCAN's bands with spin–orbit coupling", "program": "The DFT code and BoltzTraP2 26.3.1", "known_error": "In our only tests with gaps over 1 eV in r²SCAN, on three oxides and TiCoSb, whose gaps reach 2.2 eV, it fell short of all 14 measured coefficients, typically by a third. Our checks add no k-points between the lines that a note describes, so a value can occasionally be off by several times what they show, above all where many bands cross near an edge, as in a supercell."}, "notes": ["Each mass is that of one parabolic band with as many electrons and the same conductivity or Seebeck coefficient.", "While one sign of carrier conducts, the coefficient depends on how the relaxation time changes with energy, and not on its length. The second set of values has scattering in proportion to the density of states, which in doped crystals missed measurements by more, nearly always falling short, and sometimes had the wrong sign.", "Doping only moves the Fermi level in the static crystal's bands, which is crude at 10²¹ per cm³. Phonon drag and polarons are left out, and whether the crystal can be so doped or so heated isn't calculated.", "The remaining notes are on the crystal's structure and ground state.", "r²SCAN puts Cu's and Ag's filled d levels too high, so such a compound's gap is typically 0.8 to 1.5 eV too narrow, and can close."], "caution": "Some of these results are doubtful; see the notes after them.", "values": {"net_doping_per_cm3": [1e+18, 1e+19, 1e+20, 1e+21], "seebeck_coefficient_microvolt_per_K": {"300 K": [-710, -512, -314, -122], "600 K": [-770, -571, -373, -176], "900 K": [-796, -598, -399, -200]}, "seebeck_coefficient_with_scattering_by_density_of_states_microvolt_per_K": {"300 K": [-688, -490, -291, -94], "600 K": [-756, -557, -359, -167], "900 K": [-797, -598, -400, -205]}, "seebeck_coefficient_by_axis_microvolt_per_K": {"best conducting": {"300 K": [-712, -514, -316, -126], "600 K": [-774, -575, -377, -180], "900 K": [-800, -602, -403, -204]}, "second": {"300 K": [-708, -510, -312, -117], "600 K": [-764, -565, -367, -168], "900 K": [-790, -591, -393, -193]}, "third": {"300 K": [-672, -474, -276, -79], "600 K": [-725, -526, -328, -128], "900 K": [-758, -560, -361, -162]}}, "conductivity_over_relaxation_time_1e18_per_ohm_m_s": {"300 K": [0.0072, 0.072, 0.71, 6.4], "600 K": [0.0055, 0.055, 0.54, 4.9], "900 K": [0.0043, 0.043, 0.43, 4.0]}, "conductivity_over_relaxation_time_by_axis_1e18_per_ohm_m_s": {"best conducting": {"300 K": [0.013, 0.13, 1.3, 12], "600 K": [0.01, 0.1, 1.0, 9.4], "900 K": [0.0084, 0.084, 0.83, 7.8]}, "second": {"300 K": [0.008, 0.08, 0.79, 7.1], "600 K": [0.0059, 0.059, 0.58, 5.2], "900 K": [0.0046, 0.045, 0.45, 4.1]}, "third": {"300 K": [0.00027, 0.0027, 0.026, 0.19], "600 K": [0.00015, 0.0015, 0.015, 0.11], "900 K": [9.7e-05, 0.00097, 0.0095, 0.079]}}, "fermi_level_above_the_conduction_band_bottom_eV": {"300 K": [-0.16, -0.1, -0.04, 0.04], "600 K": [-0.37, -0.25, -0.13, 0.01], "900 K": [-0.59, -0.41, -0.23, -0.04]}, "conductivity_mass_in_electron_masses": {"300 K": [3.9, 3.9, 4.0, 4.4], "600 K": [5.2, 5.2, 5.2, 5.7], "900 K": [6.5, 6.5, 6.5, 7.1]}, "seebeck_mass_in_electron_masses": {"300 K": [5.4, 5.3, 5.3, 4.6], "600 K": [4.2, 4.2, 4.2, 3.9], "900 K": [3.5, 3.5, 3.4, 3.2]}, "highest_power_factor_over_relaxation_time_1e10_W_per_m_K2_s": {"300 K": 11, "600 K": 15, "900 K": 16}, "doping_at_that_power_factor_per_cm3": {"300 K": 5e+20, "600 K": 9e+20, "900 K": 1e+21}, "seebeck_coefficient_at_that_power_factor_microvolt_per_K": {"300 K": -174, "600 K": -189, "900 K": -200}, "gap_of_these_bands_eV": 3.01}, "structure": {"cell": {"a": 20.633, "b": 5.572, "c": 5.496, "beta": 96.13}, "sites": [["Cs", "4i", 0.0905, 0, 0.286], ["Ag", "4i", 0.3213, 0, 0.1796], ["N", "4i", 0.2597, 0, 0.6617], ["N", "4i", 0.4611, 0, 0.2344], ["O", "4i", 0.2186, 0, 0.8127], ["O", "4i", 0.2408, 0, 0.436], ["O", "4i", 0.3196, 0, 0.7322], ["O", "4i", 0.4786, 0, 0.7414], ["O", "8j", 0.0702, 0.3051, 0.7781]], "relaxed_in": "r²SCAN", "starting_structure": "a calculated one from the Materials Project"}, "ground_state": {"method": "r²SCAN", "program": "dft", "energy_above_hull_meV_per_atom": 0, "magnetic_order": "none"}, "notes_on_the_results": {"notes": ["The bands have a gap of 3.01 eV, against a gap of 3.04 eV without spin–orbit coupling.", "Within 0.3 eV of their bottom, the conduction bands have minima at the zone-boundary point k = (0.5, 0.5, 0) (one valley, shared by 2 bands). Here k is in the reciprocal axes of the conventional cell. Valleys with a barrier of under 15 meV between them count as one. Where two bands cross, the interpolation can make the crossing look like a valley.", "The sums count the calculated bands' states within 1.2 eV of the band edges, with BoltzTraP2's limit on the Fermi function's argument (fd._FD_XMAX) set to 60. For the second set, our script finds the mean squared velocity at each energy in bins of 0.005 meV, on up to eight randomly shifted k-meshes.", "BoltzTraP2 interpolated the bands from 1,012 k-points that symmetry leaves distinct, and misses further points near the edges by about 1 meV. The crystal's lattice planes lie up to 10.3 Å apart, so each k-point near a band edge was put on a line of 16 across the zone, at right angles to those planes. As a check, the sums were repeated with lines of half as many, and with a Fourier series that is smoother from one line to the next, each time with other random shifts. That changes the given tables of Seebeck coefficients and conductivities by 2% or less, with a coefficient's size taken as at least 86 μV/K and at most 500.", "The values without an axis are for grains of all orientations side by side. In so low a symmetry the axes are the conductivity's principal ones, which are found anew at each doping and temperature. It can conduct under 5% as well along the third as it does at best, so the coefficient there is of little use.", "The highest power factor is sought among the dopings of 10¹⁷ to 10²¹ per cm³ that give the coefficient the carriers' own sign, and leave the Fermi level within 0.5 eV of the gap. At 900 K it is still rising at one of those limits."]}, "run_times": {"this_property": ["r²SCAN+SOC single point with band energies, 2 runs (20 atoms, 36 k-points): 25 s (bands at 40 k-points) and 35 s (bands at 73 k-points) on 16 vCPUs (AMD EPYC).", "r²SCAN+SOC single point with band energies, 4 runs (20 atoms, 36 k-points): from 57 s to 2.8 min (both of those: bands at 232 k-points) on 16 vCPUs, summing to 6.6 min.", "BoltzTraP2, band interpolation and Boltzmann transport, 3 runs (20 atoms, 13 bands): from 15 s (510 irreducible k-points) to 21 s (1,012 irreducible k-points) on 4 vCPUs (AMD EPYC), summing to 57 s.", "BoltzTraP2, band interpolation and search for valleys (20 atoms, 13 bands, 89 irreducible k-points): 2 s on 4 vCPUs (Intel Xeon).", "Together these used 2.1 vCPU-hours."]}}